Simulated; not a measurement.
{"step": "Mo(N(CH3)2)4* → Mo(N(CH3)2)3* + N(CH3)2*", "covered_by": "O*, 8 in the cell, or 4.6 a nm²", "face": "Mo(110)", "about": "Part of a network of reactions for the thermal atomic layer deposition of Mo on itself. The slab was cut from the crystal at rev-vdW-DF2's lattice (a = 3.149 Å), and is 6.7 Å thick, with its lowest 50% of atoms held. In rev-vdW-DF2's tests of this slab with Cl, CO and an adatom, a finer k-mesh than the energies' moved an energy of adsorption by up to 0.03 eV (1.5%), a wider cell (where the site was the same) by 0.02 eV (0.8%), and more held layers by 0.02 eV (0.9%), where the percentages are of those energies' mean size. ", "method": "Plane-wave PAW DFT in our DFT code. rev-vdW-DF2 made the structures and vibrations, from starts that learned potentials proposed, and r²SCAN+rVV10, optB88-vdW and RPBE are single points on those structures. optB88-vdW is close kin to rev-vdW-DF2, so their agreement shows little. RPBE has no dispersion, so it binds large fragments too weakly, to the slab and to each other. A star marks what is adsorbed. Energies are electronic, with no zero-point energy unless they say so. PET-MAD ran with D3 dispersion. The slab is Mo100, with its lowest 50 atoms held, in a cell of 1.75 nm² by 25 Å, with a dipole correction. Its k-mesh is 2×2 shifted for structures and 3×3 for energies, which are extrapolated from a Gaussian smearing of 0.2 eV. Each energy had a search for lower electronic states. rev-vdW-DF2's also tested for a magnet, and the other methods have spin only where it found one. In a bond or a structure the slab's atoms are marked (s) and the layer's (l), and z is from the slab's highest atom under the layer alone. Atoms count as bonded within 1.22 times the sum of their covalent radii plus 0.1 Å, and hollows of different stacking aren't told apart. Wavenumbers are with the slab held still, so by the reduced mass the stretch of a bond to one of its atoms is too low, by up to about half where that atom is much the lighter. The layer is held still too, so the stretch of a heavy atom's bond to one of its light atoms can be several times too low. The layer's copies are spectators, and whatever the equation names is added to them. Every structure has that same count, which stay whole on the slab but are arranged anew, and its energy is taken against the layer alone, as its own search arranged it, which needn't be the lowest way. What is added can squeeze the spectators into the rest of a small cell, which can cost more than on a wide face at this coverage. Only a metal atom that is added, bare or in a complex, may bond to spectators, and not if one of its ligands is their like. Any other bond to one counts as another species, and so as another step. Whether such a layer would form, or last at a process's temperature, isn't tested here. Each reactant and product is at its lowest found, in a cell of its own with the whole layer. But Mo(N(CH3)2)4* was sought by landing the free molecule, so a lower form may lie behind a barrier. A path may pass through such a form, and the values still count from the given one.", "the_layer_alone_in_rev-vdW-DF2": {"copies_by_their_bonds": {"O to 3 Mo": 8}}, "search": "The learned potential PET-MAD began 18 scans and 40 guesses with the bonds half made, tried tops in 64 further arrangements of the spectators, and refined the lowest. DFT tried 3 of its lowest paths, and a lower one may exist. Moves between sites, of the spectators too, are taken to be faster than the step.", "known_errors": ["Against 15 barriers of small molecules on Ru, Rh, Ir and NiAl, derived from measurements (three are those of functionals that match molecular beams, one of them RPBE), the mean absolute error was 0.41 eV (46% of the mean size) in rev-vdW-DF2, 0.50 (55%) in r²SCAN+rVV10, 0.35 (39%) in optB88-vdW and 0.16 (18%) in RPBE. On average rev-vdW-DF2 put the 7 from the gas 0.56 eV (77%) too low, the 5 splittings on the surface 0.29 eV (31%) too low and the 3 recombinations 0.28 eV (22%) too high. In rev-vdW-DF2, 29 differences between them of over 0.2 eV (0.87 on average) were 58% off, and 86% had the right sign. So rev-vdW-DF2 missed our pass mark (0.2 eV and 25%, with differences under 50% off and 85% right in sign). RPBE met it. Trends between faces are barely tested. No measured case had a halogen, a precursor or a large ligand, or was on Mo or a silicide.", "In all 26 whole reactions that were checked against tabulated enthalpies (of metal halides, carbonyls and RuO₄), all four methods put the way from the gaseous precursor to the film too far uphill, by a mean 1.6 to 1.9 eV a molecule (47% to 57% of the mean size). Their spread doesn't show this error, and how it's shared among the steps is unknown.", "That check is of clean faces. Among spectators only two values were checked, water's binding among O on Ru and CO's barrier to burning among O on Rh (with 0.44 of a layer, against the measured 0.5), and the mean absolute error was 0.18 eV (20% of the mean size) in rev-vdW-DF2, 0.33 (37%) in r²SCAN+rVV10, 0.18 (21%) in optB88-vdW and 0.27 (30%) in RPBE. These are too few for a pass.", "A lower arrangement may exist. A fragment that is no step's reactant has seldom had such a start.", "Of 161 random states and tops on covered faces, a search twice as long from another seed found one lower by over 0.1 eV for 29 (18%), by 1.12 eV at most, and only a higher one for 25. It found one for 1 of the 2 that had none.", "In 14 random cases with no spin in the narrower cells, VASP's r²SCAN+rVV10 gave the saddles' heights over their two ends within 0.008 eV of this program's on average (1.0% of their mean size), and 0.04 eV at worst."], "outcome": "The top is a saddle that was converged on DFT's forces, with a negative curvature along its mode. DFT relaxations from its two sides gave the structures before and after it. Those could stop at 0.05 eV/Å, so either may be a shelf and no true minimum.", "top_above_the_reactants_eV": {"covered": {"rev-vdW-DF2": 0.36, "r²SCAN+rVV10": 0.41, "optB88-vdW": 0.35, "RPBE": 0.45, "range": "0.10 eV, 25% of their mean size (0.06 eV without RPBE)"}, "clean": {"rev-vdW-DF2": 0.05, "r²SCAN+rVV10": 0.05, "optB88-vdW": 0.04, "RPBE": -0.04}}, "top_above_the_free_molecule_eV": {"covered": {"rev-vdW-DF2": -3.23, "r²SCAN+rVV10": -3.6, "optB88-vdW": -3.24, "RPBE": 0.38, "range": "3.98 eV, 152% of their mean size (0.37 eV without RPBE)", "signs": "differ, but only by RPBE's"}, "clean": {"rev-vdW-DF2": -3.96, "r²SCAN+rVV10": -4.35, "optB88-vdW": -3.94, "RPBE": -0.52}}, "rise_of_the_top_from_the_clean_face_eV": {"rev-vdW-DF2": 0.73, "r²SCAN+rVV10": 0.75, "optB88-vdW": 0.7, "RPBE": 0.9, "range": "0.20 eV, 26% of their mean size (0.05 eV without RPBE)", "signs": "agree"}, "entrance": "PET-MAD pressed the molecule through the layer onto the slab and lifted it off in several ways, and DFT relaxed only the highest point of the lowest one or two, with the height of its centre held and springs that keep its bonds from stretching far, which can raise it. A point whose layer then moved by over 0.8 Å is passed over, so the easiest way in may be lower. It lay 3.4 Å from the slab, and at -1.11 eV against the free molecule in rev-vdW-DF2. So no clear barrier over the gas was seen, but the potential may hide one further in.", "rates": {"about": "By transition-state theory, at kT/h over the highest in free energy of the top and the two sides, with no tunnelling, diffusion or count of equivalent paths. Where two fragments meet, a constant is per site, and is to be multiplied by both coverages. The adsorbate's atoms vibrate harmonically on a rigid slab, with imaginary modes and those under 50 cm⁻¹ raised to that, which understates the entropy of what is loosely bound. They leave out the layer's own vibrations and the entropy of its arrangements. The products apart have no energy here, so no rise to them is counted.", "°C": [200, 300, 400], "forward": {"rev-vdW-DF2_zero_point_change_to_the_top_eV": -0.02, "rev-vdW-DF2_prefactor_over_the_top_at_300_°C_per_s": "2.4e+12", "log10_rate_constant_per_s": {"rev-vdW-DF2": [8.7, 9.3, 9.8], "r²SCAN+rVV10": [8.2, 8.9, 9.5], "optB88-vdW": [8.8, 9.5, 9.9], "RPBE": [7.7, 8.6, 9.1], "range": [1.1, 0.9, 0.8], "range_without_RPBE": [0.6, 0.6, 0.4]}}, "from_the_gas": {"about": "Of an ideal gas that is trapped at every collision, and then either leaves or takes this step, on 15 sites a nm². It assumes a free way to where the path begins, which may be a ready hole in the layer, so the real chance may be orders of magnitude lower.", "collisions_per_site_and_s_at_10_Pa": [4900.0, 4400.0, 4100.0], "log10_chance_per_collision_if_the_way_in_is_free": {"rev-vdW-DF2": [0.0, 0.0, 0.0], "r²SCAN+rVV10": [0.0, 0.0, 0.0], "optB88-vdW": [0.0, 0.0, 0.0], "RPBE": [-14.8, -13.9, -13.3], "range": [14.8, 13.9, 13.3], "range_without_RPBE": [0.0, 0.0, 0.0]}}}, "in_rev-vdW-DF2": {"apart": {"Mo(N(CH3)2)4*": "Mo to 3 Mo; N to 1 Mo (×3)"}, "along_the_path": {"before": {"eV_against_the_top_on_the_structures_mesh": -0.03, "parting_Mo1–N15_Å": 2.2, "bonded": "Mo to 3 Mo; N to 1 Mo (×3)"}, "top": {"eV_against_the_top_on_the_structures_mesh": 0.0, "parting_Mo1–N15_Å": 2.37, "bonded": "Mo to 4 Mo; N to 1 Mo (×2); N to 2 Mo"}, "after": {"eV_against_the_top_on_the_structures_mesh": -0.34, "parting_Mo1–N15_Å": 3.3, "bonded": "Mo to 3 Mo; N to 1 Mo (×2); H to 1 Mo; N to 2 Mo"}}, "at_the_top": {"bonds_to_the_slab_Å": {"Mo1–Mo(s)": [2.61, 2.79, 2.84, 3.37], "N6–Mo(s)": [2.22], "N15–Mo(s)": [2.27, 2.62], "N24–Mo(s)": [2.17]}, "own_bonds_Å": {"Mo1–N6": 2.17, "C2–N6": 1.48, "N6–C7": 1.48, "Mo1–N15": 2.37, "C11–N15": 1.48, "N15–C16": 1.49, "Mo1–N24": 2.14, "C20–N24": 1.47, "N24–C25": 1.48, "Mo1–N33": 2.07, "C29–N33": 1.45, "N33–C34": 1.46}, "bader_charge_e": -0.61, "bader_charges_e": {"Mo1": 1.22, "C2": 0.28, "N6": -1.08, "C7": 0.29, "C11": 0.27, "N15": -1.08, "C16": 0.26, "C20": 0.29, "N24": -1.07, "C25": 0.29, "C29": 0.34, "N33": -1.04, "C34": 0.33}, "work_function_eV": {"the_layer_alone": 5.01, "with_it": 3.87}, "wavenumbers_cm-1": "36 62 68 99 107 112 118 136 153 160 167 186 197 203 212 225 236 243 244 247 257 265 271 276 282 289 299 308 322 331 352 368 406 451 481 488 491 514 537 845 875 900 925 969 974 977 1015 1021 1042 1045 1054 1071 1073 1084 1087 1095 1101 1103 1115 1150 1162 1167 1200 1341 1352 1366 1370 1377 1378 1384 1389 1391 1395 1401 1405 1411 1417 1420 1429 1432 1435 1437 1442 1448 1452 1457 1472 2635 2777 2843 2851 2869 2874 2876 2879 2882 2897 2903 2928 2935 2939 2945 2950 2952 2969 2972 2979 3011 3101 3110 3122", "to_the_nearest_spectators_Å": ["H12–O(l) 2.30", "H28–O(l) 2.38", "H4–O(l) 2.42"], "structure_Å": "Mo1 0.00 0.00 2.21; C2 0.26 -2.87 2.91; H3 1.25 -2.57 2.55; H4 0.12 -3.93 2.62; H5 0.25 -2.83 4.01; N6 -0.80 -2.02 2.32; C7 -2.09 -2.49 2.87; H8 -2.17 -3.58 2.76; H9 -2.94 -2.03 2.34; H10 -2.21 -2.25 3.94; C11 2.43 2.47 2.51; H12 3.27 2.93 1.92; H13 1.57 3.14 2.47; H14 2.84 2.46 3.53; N15 2.09 1.10 2.04; C16 2.93 0.13 2.79; H17 4.01 0.30 2.63; H18 2.71 -0.90 2.48; H19 2.74 0.21 3.88; C20 -1.44 2.63 2.73; H21 -2.27 3.32 2.43; H22 -1.39 2.65 3.83; H23 -0.50 3.03 2.32; N24 -1.72 1.27 2.23; C25 -2.87 0.80 3.01; H26 -2.63 0.77 4.09; H27 -3.72 1.49 2.86; H28 -3.20 -0.19 2.68; C29 -0.42 -0.65 5.30; H30 -0.85 -1.57 4.91; H31 0.34 -0.93 6.06; H32 -1.22 -0.11 5.86; N33 0.16 0.19 4.27; C34 0.66 1.38 4.94; H35 1.54 1.16 5.58; H36 0.93 2.17 4.24; H37 -0.11 1.80 5.63; Mo(s) -0.83 -1.65 0.13; Mo(s) -1.65 0.92 0.09; Mo(s) 1.77 -1.64 -0.14; Mo(s) 1.05 0.95 0.02; Mo(s) 3.69 0.83 -0.01; O(l) 5.14 1.84 1.12; O(l) -4.87 -0.77 1.09; O(l) -1.33 -5.19 1.14"}}, "notes": ["Where a top lies below the reactants or the products, the barrier is only the rise to the higher of those."], "doubts": ["Some of these results are doubtful; see the notes after them."], "notes_on_the_results": {"doubts": ["In rev-vdW-DF2 1 of 4 starts of Mo(N(CH3)2)4* on the clean face didn't stay as they were. The lowest of those became Mo(N(CH3)2)3* + N(CH3)2*, 0.15 eV above the given state, which may be short-lived.", "On a rigid slab the saddle has no imaginary mode, so its lowest one is left out of the rates."]}, "run_times": ["a search for a fragment's layers with the learned potential PET-MAD (137 atoms): 3,365 s on 16 vCPUs (AMD EPYC).", "anneals by molecular dynamics, and relaxations with a learned potential, and not DFT (108 atoms): 168 s on one shared H100.", "relaxations with a learned potential, and not DFT (108 atoms): 2 s on one shared H100.", "rev-vdW-DF2 relaxation of a slab in our DFT code, 4 runs (108 atoms): 84 to 111 s each on 16 vCPUs (AMD EPYC).", "rev-vdW-DF2 single point on a slab in our DFT code, with a search for lower electronic states, 3 runs (108 atoms): 52 to 416 s each on 16 vCPUs (AMD EPYC).", "a search for a fragment's poses with the learned potential PET-MAD (137 atoms): 849 s on 16 vCPUs (AMD EPYC).", "a search for a step's saddles with the learned potential PET-MAD, 2 runs (137 to 145 atoms): 1,528 to 1,690 s each on 16 vCPUs (AMD EPYC).", "a search for a fragment's poses among spectators with the learned potential PET-MAD (145 atoms): 1,673 s on 16 vCPUs (Intel Xeon).", "rev-vdW-DF2 search for a saddle and its ends in our DFT code, with the learned potential PET-MAD choosing the steps (145 atoms): 3,766 s on 16 vCPUs (AMD EPYC).", "r²SCAN+rVV10 single point on a slab in our DFT code, with a search for lower electronic states, 2 runs (108 to 145 atoms): 346 to 1,668 s each on 16 vCPUs (AMD EPYC, Intel Xeon).", "optB88-vdW single point on a slab in our DFT code, with a search for lower electronic states, 2 runs (108 to 145 atoms): 77 to 348 s each on 16 vCPUs (AMD EPYC, Intel Xeon).", "RPBE single point on a slab in our DFT code, with a search for lower electronic states, 2 runs (108 to 145 atoms): 122 to 695 s each on 16 vCPUs (AMD EPYC, Intel Xeon).", "a run of our DFT code that needed more memory (145 atoms): 811 s on 16 vCPUs (Intel Xeon).", "rev-vdW-DF2 single point on a slab in our DFT code, with a search for lower electronic states (145 atoms): 774 s on 32 vCPUs (Intel Xeon).", "rev-vdW-DF2 force constants of an adsorbate by finite differences in our DFT code, 7 runs (145 atoms): 1,193 to 2,382 s each on 16 vCPUs (AMD EPYC, Intel Xeon)."]}